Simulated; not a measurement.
{"formula": "LuAl2", "space_group": "Fd-3m", "property": "surface energy and work function", "of": {"face": "(1 0 0)", "terminations": ["Lu, with 2 Al at 0.96 Å beneath it as cut", "2 Al, with Lu at 0.96 Å beneath it as cut"]}, "method": {"name": "r²SCAN on a slab", "program": "dft", "known_error": "In our r²SCAN tests, work functions were 0.2 eV too low on average and up to 0.7 (37 faces of 16 crystals), and five elements' mean surface energies within 21% of measurement; compounds' are untested."}, "notes": ["The surface stress is rough: in our test on one face of a metal, it went from 0.8 to 1.9 N/m with the mesh and the thickness.", "The cut breaks 33.7 Lu–Al (3.19 Å), 13.5 Al–Al (2.72 Å) and 6.7 Lu–Lu (3.34 Å) bonds per nm², for the two new faces together.", "The slab's two sides differ, so its energy and stress are their means, and any pair of numbers is in the order of the terminations.", "The slab is bare and stoichiometric. A learned potential (PET-OMat) chose its cut and starting positions, from which r²SCAN relaxed it, with its middle held. A reconstruction may have been missed, and no other thickness was tried."], "caution": "The crystal's structure or ground state is in some doubt; see the notes after the results.", "structure": {"origin_choice": 2, "cell": {"a": 7.703}, "sites": [["Lu", "8a", 0.125, 0.125, 0.125], ["Al", "16d", 0.5, 0.5, 0.5]], "relaxed_in": "r²SCAN", "starting_structure": "a calculated one from the Materials Project", "slab": {"atoms": 24, "thickness_A": 15.4, "surface_cell": {"a": 5.45, "b": 5.45, "gamma": 90.0}}}, "values": {"mean_surface_energy_J_per_m2": 1.65, "work_function_eV": [3.11, 4.25], "mean_tensile_surface_stress_averaged_over_directions_N_per_m": 1.5, "outer_atoms_move_out_from_slab_middle_A": [{"Lu": -0.11}, {"Al": -0.04}]}, "ground_state": {"method": "r²SCAN", "program": "dft", "energy_above_hull_meV_per_atom": 0, "magnetic_order": "none"}, "notes_on_the_results": {"notes": ["Another cut of this face gives 1.57 J/m².", "The remaining notes are on the crystal's structure and ground state.", "Learned potentials relaxed some other structures of this formula and put them higher, and DFT didn't calculate them, so one may still be lower."]}, "run_times": {"this_property": ["The learned potential PET-OMat, first guess at the structure, which DFT may not use (6 atoms): 8 s on 4 vCPUs (Intel Xeon).", "The learned potential PET-OMat, screening and relaxations of candidate slabs, 3 runs (at most 112 atoms): from 35 s (1 face) to 2.0 min (7 faces) on 16 vCPUs (AMD EPYC), summing to 3.3 min.", "r²SCAN relaxation in a fixed cell, 6 runs (cell with vacuum): from 20 s (24 atoms, 49 k-points, 4 steps) to 87 s (48 atoms, 28 k-points, 5 steps) on 16 vCPUs (AMD EPYC), summing to 4.4 min.", "r²SCAN single point, 8 runs: from 18 s (24 atoms, 100 k-points, cell with vacuum) to 1.8 min (48 atoms, 60 k-points, cell with vacuum) on 16 vCPUs, summing to 6.3 min.", "r²SCAN single point, 3 runs (6 atoms): from 29 s (1,500 k-points) to 41 s (1,920 k-points) on 4 vCPUs (AMD EPYC), summing to 1.7 min.", "Together these used 3.8 vCPU-hours.", "These runs were for 6 cuts of its faces together."]}}